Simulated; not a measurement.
{"formula": "Ba7SrTi8O24", "space_group": "I4mm", "property": "point defect", "of": {"defect": "O vacancy", "site": ["O", "8d", 0.2466, 0, 0.8671]}, "method": {"name": "r²SCAN supercell at one k-point, searched from several starting structures in PBEsol, corrected for its size, and set against HSE06's band edges", "program": "VASP 6.6.1, with our DFT code for the band edges and the permittivity, and pydefect 0.10.1 for the correction", "known_error": "Seven anion vacancies' levels were 0.6 eV from measured ones on average; formation energies were 0.5 eV off for Schottky and Frenkel pairs, nearly all in halides, and a like calculation of neutral oxygen vacancies was 0.8 eV off."}, "notes": ["But for a few atoms, the crystal's cell is nearly 8 copies of a smaller one. The smaller cell's bands and phonon branches are folded into this one's zone, so a gap may be direct, or a state or mode lie at Γ, only by that folding.", "An element's sites are numbered in the order in which the structure lists them. In such a compound of Ti, HSE06's gap may be too wide as well as too narrow, and the levels' depths err with it. The edges' error also passes into the formation energies of charged states, and of those with a shallow or localised carrier.", "The remaining notes are on the crystal's structure and ground state.", "The gap in r²SCAN is typically 20 to 30% too narrow, by our tests."], "caution": "Some of these results are doubtful; see the notes after them.", "values": {"host_band_gap_eV": 3.32, "stable_charges": [2, 1], "further_charges_may_be_stable": true, "transition_levels": [{"charges": "+2/+1", "above_valence_band_eV": null, "below_conduction_band_eV": null}], "formation_energy_with_fermi_level_at_valence_band_top_eV": {"+2": -6.12, "+1": null}, "formation_energy_with_fermi_level_in_mid_gap_eV": -2.8, "growth_for_these_energies": {"favours_the_defect": "most", "chemical_potentials_from_elements_at_0_K_eV": {"O": -5.39}, "in_equilibrium_with": ["solid BaTiO₃ from the Materials Project", "solid Ti₂O from the Materials Project", "solid Sr₄Ti₃O₁₀ from the Materials Project"]}, "opposite_growth": {"chemical_potentials_from_elements_at_0_K_eV": {"O": -1.1}, "in_equilibrium_with": ["O₂ gas at 1000 K and 1 bar"], "adds_to_formation_energy_eV": 4.29}, "unpaired_electrons": {"+2": 0, "+1": 1}}, "structure": {"cell": {"a": 7.928, "c": 16.353}, "sites": [["Ba", "2a", 0, 0, 0], ["Ba", "2a", 0, 0, 0.2486], ["Ba", "2a", 0, 0, 0.4981], ["Ba", "4b", 0, 0.5, 0.2488], ["Ba", "4b", 0, 0.5, 0.499], ["Sr", "2a", 0, 0, 0.7528], ["Ti", "8c", 0.2482, 0.2482, 0.6292], ["Ti", "8c", 0.2489, 0.2489, 0.8774], ["O", "8c", 0.2455, 0.2455, 0.7406], ["O", "8c", 0.2494, 0.2494, 0.9894], ["O", "8d", 0.2466, 0, 0.8671], ["O", "8d", 0.2481, 0, 0.6189], ["O", "8d", 0.251, 0, 0.1201], ["O", "8d", 0.2511, 0, 0.3679]], "relaxed_in": "r²SCAN", "starting_structure": "an ordered model of a disordered alloy, made by putting other elements into a structure from the Materials Project or the Crystallography Open Database and relaxing it with the learned potential PET-OMat"}, "ground_state": {"method": "r²SCAN", "program": "our DFT code", "energy_above_hull_meV_per_atom": 4, "magnetic_order": "none"}, "notes_on_the_results": {"notes": ["By its imaginary polar vibration the perfect crystal would distort at 0 K, and these numbers are for the undistorted form.", "Charges from +2 to 0 were calculated, in a supercell of 80 atoms whose images lie 9.9 Å apart. There, at one mean-value k-point, away from Γ, VASP relaxed 16 defect structures with PBEsol, and then, with r²SCAN, the best at each charge that the defect held. A relaxation stops, often at its first step in the second functional, once it is predicted to gain under 4 meV more in the first or 8 meV in the second, and that gain is counted. One that runs out of steps may have up to 50 meV left. The size correction (after Kumagai and Oba) uses a static permittivity taken as 23 to over 200 by axis. In our DFT code's perturbation theory with r²SCAN a polar vibration is imaginary, at 118i cm⁻¹, so the crystal has no static permittivity of its own, and that vibration is taken as real and very soft. Each of three sites of O had its own search through the charges. The numbers here are for the site O3, on which the defect costs least in r²SCAN, to within 0.1 eV, in mid-gap. Of the six sites that O has, only three were calculated.", "Aligned by the mean electrostatic potential, HSE06's valence-band top lies 0.71 eV below r²SCAN's, and its conduction-band bottom 0.42 eV above r²SCAN's, whose gap is 2.19 eV with the supercell's settings. Unless it is said below, a deep level stays put while those edges move, so its depth changes by that edge's shift.", "With r²SCAN, VASP also ran the states that are stable or nearly so in a larger supercell, of 200 atoms whose images lie 15.0 Å apart, but at a charge of +1, a carrier that was held in the first cell didn't stay localised there. So they all keep the first cell's energies, of which that state's is less sure than usual.", "It isn't known whether the defect can turn negative.", "At a charge of +2, its 2 nearest Ti (at first 1.98 Å away) move about 0.2 Å outwards. At a charge of +1 the defect has the localised electron. 30% of its orbital is on one Ti, with 50% in all on four more Ti, up to 5.5 Å away. The first Ti's 6 bonds to O, of 1.84 to 2.22 Å, change by between −0.01 and +0.03 Å.", "These energies put the crystal 4 meV per atom above its competing phases of other formulas, which is within the functional's error, so it is taken as level with them, which narrows the chemical potentials' range or fixes them.", "The following capture's numbers are only for information, and aren't settled, since the energy of one of its two charges isn't. At a charge of +1 the defect can capture a hole from the valence-band top, which frees 3.11 eV. The atoms then move, by 0.9 amu^½ Å in mass-weighted distance, and give 0.38 eV to phonons, so the emission peaks at 2.73 eV. Of that relaxation, 0.26 eV is the correction for the cell's size, mostly for the ions' polarisation beyond it. The motion and its forces are only those within the cell. By the forces that set off that motion, the phonons' mean energy is 72 meV, and so the Huang–Rhys factor is 5.3. That makes the band 0.39 eV wide at half its height in the cold, and 0.41 eV at 300 K. The two states' parabolas cross 4.9 eV up, which is the classical barrier to capture without light. Any error in HSE06's gap passes into these energies.", "The levels on the other sites are only for information, and are from r²SCAN's energies, counted from HSE06's valence-band top. On O1 it costs as much in mid-gap, and has (+2/+1) shallow, under 0.01 eV from the conduction-band bottom by a hydrogen-like model; (+1/0) shallow, under 0.01 eV from the conduction-band bottom by a hydrogen-like model. On O2 it costs 0.04 eV more in mid-gap, and has (+2/+1) at 3.25 eV; (+1/0) not settled. So a lower state on another site may have been missed.", "At a charge of +1 the electron is loosely trapped. In our tests such ones came out up to 1.1 eV deeper than in HSE06, so that charge's energy and levels aren't settled. Whether a charge more negative than +1 is stable isn't known, since that turns on an energy that this method can't give.", "These numbers aren't settled, and are only for information. With the Fermi level at the valence-band top, the formation energy came out at −3.00 eV at a charge of +1 and 0.31 eV or less at 0. A bound isn't a run's energy, but that of the next charge with a weakly bound carrier added. A localised carrier's energy is from an orbital of the distorted cell without it, and moves with its band edge from r²SCAN to HSE06. Counted from the valence-band top, the runs put the level (+2/+1) at 3.11 eV.", "O₂ is taken as no richer than at 1000 K and 1 bar, and all else is at 0 K. With the Fermi level less than 3.06 eV above the valence-band top its energy is below zero, so it would form until it had pushed the Fermi level back."]}, "run_times": {"this_property": ["Our DFT code, r²SCAN single point (40 atoms, 16 k-points): 19 s on 4 vCPUs (AMD EPYC).", "Our DFT code, HSE06 single point with band energies (40 atoms, 16 k-points, bands at 4 k-points): 4.5 min on 16 vCPUs (AMD EPYC).", "Our DFT code, r²SCAN single point with band energies (40 atoms, 75 k-points, bands at 4 k-points): 18 s on 16 vCPUs (AMD EPYC).", "Our DFT code, r²SCAN DFPT Γ-point phonons, permittivity and Born charges with their ground state (40 atoms, 32 k-points, further k-points of its own for the field's response): 7.0 min on 16 vCPUs (AMD EPYC).", "pydefect, finite-size charge corrections, 22 runs: 3 to 8 s each on 4 vCPUs, summing to 80 s.", "Its runs, timed or not, include those on the perfect crystal, and any on an element, but not those behind its hull of competing phases."]}}